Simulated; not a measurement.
{"formula": "GeAsSe", "space_group": "C2/m", "property": "point defect", "of": {"defect": "O on Se's site"}, "method": {"name": "HSE06 supercell at one k-point, with the atoms held where r²SCAN+rVV10 left them after a search in PBEsol, and corrected for its size", "program": "VASP 6.6.1, with our DFT code for the band gap and the permittivities, and pydefect 0.10.1 for the correction", "known_error": "This sort of defect wasn't checked systematically, but donors' levels deeper than 0.1 eV were 0.3 eV from measured ones on average, and anion vacancies' 0.5 eV."}, "notes": ["Charges from +2 to −2 were calculated, in a supercell of 48 atoms whose images lie 10.2 Å apart. There, at one mean-value k-point, away from Γ, VASP relaxed twelve defect structures with PBEsol, and then, with r²SCAN+rVV10, the best at each charge that the defect held. A relaxation stops, often at its first step in the second functional, once it is predicted to gain under 4 meV more in the first or 8 meV in the second, and that gain is counted. One that runs out of steps may have up to 50 meV left. The size correction (after Kumagai and Oba) uses a static permittivity of 8.3 to 14.9 by axis.", "VASP then ran HSE06 on one of the defect's structures and on the perfect cell, with the atoms held. Those are the states that were stable in r²SCAN or might become so, and the hybrid hasn't tested any other charge. The valence-band top is the perfect cell's highest level, moved by r²SCAN's step from its k-point to the true top, and the gap of 1.1 eV is HSE06's by our DFT code.", "An electron that might trap itself beside it wasn't sought. Only the nearest neighbours are listed, so longer bonds may be left out."], "caution": "The crystal's structure or ground state is in some doubt; see the notes after the results.", "structure": {"cell": {"a": 11.511, "b": 3.84, "c": 6.773, "beta": 93.78}, "sites": [["Ge", "4i", 0.0514, 0, 0.2916], ["As", "4i", 0.4003, 0, 0.9192], ["Se", "4i", 0.1454, 0, 0.6151]], "relaxed_in": "r²SCAN+rVV10", "starting_structure": "a calculated one from the Alexandria database"}, "values": {"host_band_gap_eV": 1.08, "stable_charges": [0], "transition_levels": []}, "ground_state": {"method": "r²SCAN+rVV10", "program": "our DFT code", "energy_above_hull_meV_per_atom": 59, "magnetic_order": "none"}, "notes_on_the_results": {"notes": ["The defect is neutral at every Fermi level, with no level found in the gap. No positive state was found to be stable in the gap. No negative state was found to be stable in the gap.", "Counting from the valence-band top, the study from r²SCAN+rVV10's energies, in the same gap, has no level in the gap.", "At a charge of 0, it has 2 Ge at 1.83 Å, where Se had 2 Ge at 2.38 Å, and lies 0.7 Å off the site.", "The remaining notes are on the crystal's structure and ground state.", "The crystal lies 59 meV per atom above another structure of this formula, a measured one (COD 1524563) in space group Pnna.", "At its size, the gap in r²SCAN+rVV10 is typically 20 to 40% too narrow, by our tests, and can be under half the real one."]}, "run_times": {"this_property": ["Our DFT code, r²SCAN single point, 2 runs (6 atoms): 5 s (60 k-points) and 12 s (288 k-points) on 4 vCPUs (AMD EPYC).", "Our DFT code, r²SCAN single point with band energies (6 atoms, 162 k-points, bands at 235 k-points): 8 s on 16 vCPUs (AMD EPYC).", "Our DFT code, r²SCAN single point with band energies, 3 runs (6 atoms): from 8 s (162 k-points, bands at 15 k-points) to 12 s (162 k-points, bands at 50 k-points) on 4 vCPUs (AMD EPYC), summing to 30 s.", "Our DFT code, HSE06 single point with band energies (6 atoms, 108 k-points, bands at 6 k-points): 99 s on 16 vCPUs (AMD EPYC).", "Our DFT code, r²SCAN DFPT Γ-point phonons, permittivity and Born charges with their ground state (6 atoms, 288 k-points, further k-points of its own for the field's response): 87 s on 16 vCPUs (AMD EPYC).", "pydefect, finite-size charge corrections, 11 runs: 2 to 3 s each on 4 vCPUs (AMD EPYC), summing to 28 s.", "Its runs, timed or not, include those on the perfect crystal, and the semilocal search for the defect's structures."]}}